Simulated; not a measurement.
{"material": "amorphous SiO₂/largely crystalline HfO₂ with an oxide layer of Ti, at 10.9×10¹⁴ cations/cm²", "family": "thinner and thicker dipole layers between amorphous silica and largely crystalline hafnia", "design": {"dopant": "Ti", "codopant": null, "share": 50, "cations": 12}, "added_cations_1e14_per_cm2": {"Ti": 10.88}, "method": "Learned potentials made this structure. NEP89 quenched the two films, and PET-MAD relaxed them, and then, with every mass set to 25 u, melted the middle of the stack at 5000 K, held it at 3200 K for 4.5 ps, cooled it to 1400 K in 9 ps and then to 100 K, and relaxed it. r²SCAN at 500 eV (PAW, Γ point, dipole correction) then relaxed it for up to 12 steps, towards 0.12 eV/Å. Atoms tagged 0 stayed where the potentials put them, and those tagged 2 moved as one body. The undoped stacks' and crystalline oxides' values were calculated beforehand in the DFT code, with the same PAW files. A threshold shift is the vacuum step of a blank, which is the same stack with a layer of HfO₂, less this stack's. The blank's layer has as many cations as this one. What HSE06 adds to the blank is taken from a blank with eight. No cell was tested for whether bonds still join the silica to the hafnia.", "check_against_measurements": "At this dose the method failed its check. With La, Al and Y, mean shifts from the blank were 0.37 V off, where predicting no shift gives 0.29, though the three came out in the measured order. From the stack with no layer, which wasn't the check's zero, they were 0.20 V off. The measured values were interpolated or scaled from other doses, and the other elements and quantities are unchecked at this one. Measured with Ti alone, in other stacks: about +0.25 V for 1 nm of its oxide (Maeng et al., Applied Physics Letters 96, 082905, 2010).", "limits": "There is no silicon channel, gate metal or fixed charge, and the layer was put at the interface by hand. The potentials have no explicit long-range electrostatics. PET-MAD's energies favour large dipoles more than r²SCAN's do, so it probably exaggerates differences between layers. The slab's free faces can set its gap. The melt's height is fixed by an assumed volume for each oxide, which the added thickness mostly repeats.", "note": "This is one small glass. Its step scatters from glass to glass by 0.6 to 1.2 V, depending on the layer, so only the mean of many is a prediction. A state's shares are as the DFT code divides it among the atoms, and another division would give other shares.", "zero_of_the_shifts": "The blank only adds HfO₂ to HfO₂, which should shift nothing, yet its vacuum step lies 0.41 ± 0.05 V from that of the stack with no layer, for an unknown cause. So the zero of these shifts is unsure by about that much, and those from the blank were mostly more negative than the measured ones. This layer's mean shift is negative from the blank and positive from the stack with no layer, so the calculation doesn't show which way it moves a threshold.", "threshold_shift_of_all_cells_V": {"mean": -0.198, "standard_error": 0.073, "cells": 126, "mean_from_the_stack_with_no_layer": 0.211}, "r2SCAN": {"vacuum_step_hafnia_less_silica_eV": -0.445, "slab_gap_eV": 2.849, "highest_filled_state_shares": {"O": 0.95, "Si": 0.0, "Hf": 0.03, "Ti": 0.01}, "lowest_empty_state_shares": {"O": 0.18, "Si": 0.0, "Hf": 0.01, "Ti": 0.81}, "threshold_shift_V": -1.833, "largest_force_left_eV_per_angstrom": 0.109, "dopants": {"Ti": {"effective_coordination_number": 4.44, "oxygen_bond_angstrom": 1.873, "share_of_its_oxygens_on_Si": 0.18, "share_of_its_oxygens_on_Hf": 0.55}}, "Si_O_Si_bridges": 44, "oxygens_on_one_Si": 8, "O_O_bonds": 0}, "structure_from_the_learned_potentials": {"cell_angstrom": [10.5, 10.5, 30.0], "elements": "O O O Si O O Si O O Si Si Si O O Si Si O Si O Si O Si Si Si O O Si O Si O O O Si Si O O Si O O Si O O Si O O O O O O O O O O Si O Si Si O O Si O O O O O O O O Si O O O O Hf Hf O O O O O O O O Hf Hf O O Hf O O O Hf O O O O Hf Hf O O O O Hf O Hf O O O Hf O Hf Hf O O O O O Hf Hf Hf O O O Hf Hf O O Hf O Hf O O O Hf O Hf O O O O Hf O Hf O O O O O O O Ti Ti O O Ti O O Ti O O Ti O O Ti Ti O O Ti O Ti O Ti O O Ti O O Ti O O", "tags": "011011110011110001000010000011011101011110111101000011001110011110001010212112212221211212111111112222111222212212111221122122111222221121122211111111111111111111111111111111111111", "positions_angstrom": [[9.99, 1.163, 5.259], [6.907, 1.34, 10.644], [4.061, 0.762, 14.446], [6.334, 0.602, 7.049], [10.227, 8.419, 9.215], [4.506, 3.666, 14.144], [10.072, 3.387, 11.659], [0.527, 9.268, 11.424], [8.33, 4.993, 7.751], [7.31, 4.896, 9.016], [0.367, 2.036, 9.203], [4.528, 8.674, 9.858], [8.366, 9.637, 10.574], [10.142, 3.244, 10.019], [10.016, 8.405, 7.64], [2.273, 7.023, 6.869], [2.165, 5.665, 5.971], [10.037, 5.18, 13.946], [5.89, 4.426, 8.335], [10.462, 2.546, 6.048], [2.137, 4.033, 8.04], [7.879, 7.685, 5.826], [4.791, 3.752, 12.581], [8.198, 4.75, 6.135], [9.816, 9.944, 7.139], [5.176, 10.099, 6.497], [4.969, 8.501, 6.719], [7.59, 0.715, 6.03], [7.413, 2.699, 11.276], [3.264, 2.545, 16.501], [8.616, 7.689, 7.263], [7.686, 3.767, 10.093], [2.178, 3.082, 11.052], [9.976, 9.638, 10.261], [2.608, 6.528, 8.394], [9.886, 4.83, 12.328], [9.007, 10.452, 5.814], [3.657, 2.998, 11.695], [4.171, 5.101, 9.689], [7.03, 10.384, 10.022], [2.507, 0.07, 12.444], [3.49, 7.952, 6.274], [5.188, 5.919, 10.594], [8.685, 7.932, 16.756], [10.285, 0.601, 9.657], [0.642, 1.619, 17.064], [8.546, 9.016, 5.062], [1.014, 2.801, 12.138], [6.987, 0.029, 8.414], [0.841, 7.789, 6.918], [8.214, 6.169, 5.292], [1.482, 3.083, 5.687], [4.689, 7.413, 10.894], [2.506, 0.344, 14.052], [6.249, 7.796, 5.981], [5.566, 3.624, 6.936], [2.652, 5.105, 9.167], [8.722, 6.048, 14.293], [1.923, 2.078, 9.775], [2.477, 4.132, 6.455], [10.492, 2.224, 7.631], [8.792, 2.474, 12.085], [5.644, 9.678, 10.42], [3.013, 9.154, 10.244], [6.699, 6.071, 9.991], [5.664, 2.043, 7.249], [4.088, 3.887, 6.308], [4.992, 8.235, 8.308], [2.148, 9.174, 11.688], [6.736, 4.058, 5.888], [1.909, 4.634, 10.521], [9.41, 3.754, 5.705], [3.533, 0.45, 22.924], [6.472, 0.54, 20.525], [2.12, 5.707, 23.409], [10.195, 5.475, 17.323], [2.454, 9.148, 21.278], [8.741, 2.208, 24.889], [8.743, 9.204, 24.89], [4.779, 9.855, 20.345], [1.005, 0.458, 23.124], [6.256, 3.959, 23.124], [0.683, 9.208, 24.936], [9.698, 7.231, 21.015], [10.037, 0.457, 24.516], [2.427, 5.373, 21.185], [3.046, 0.165, 18.528], [2.121, 9.207, 23.41], [7.621, 5.788, 21.24], [8.742, 5.709, 24.891], [8.451, 0.221, 19.447], [0.172, 7.298, 17.829], [7.479, 2.206, 21.249], [2.161, 9.537, 14.89], [5.124, 4.34, 19.206], [2.719, 3.488, 19.224], [2.985, 7.317, 20.522], [8.575, 3.954, 20.77], [8.784, 7.452, 22.932], [3.491, 9.205, 24.882], [8.785, 0.452, 22.933], [0.683, 2.208, 24.937], [7.388, 6.723, 15.504], [6.036, 0.736, 18.463], [6.275, 6.162, 19.221], [6.257, 0.46, 23.124], [3.532, 3.954, 22.926], [1.004, 3.957, 23.121], [4.785, 7.457, 24.511], [1.043, 7.154, 19.666], [7.373, 9.208, 23.417], [2.119, 2.208, 23.409], [8.925, 7.51, 19.226], [5.931, 2.207, 24.937], [0.973, 0.677, 19.895], [7.939, 10.311, 16.931], [3.251, 5.232, 17.145], [4.784, 0.456, 24.51], [10.037, 3.956, 24.515], [0.944, 3.735, 20.465], [2.352, 2.39, 21.357], [1.006, 7.456, 23.123], [6.258, 7.459, 23.126], [4.018, 3.783, 20.827], [4.785, 3.957, 24.51], [5.931, 5.707, 24.938], [10.293, 8.497, 14.731], [4.78, 9.515, 18.309], [6.558, 8.447, 18.762], [7.371, 2.208, 23.416], [3.49, 2.205, 24.88], [3.492, 5.708, 24.881], [0.684, 5.706, 24.936], [10.037, 7.456, 24.515], [1.744, 7.481, 16.588], [9.676, 0.424, 21.026], [3.534, 7.453, 22.924], [4.836, 6.466, 20.519], [7.417, 9.523, 21.386], [8.782, 3.956, 22.933], [7.372, 5.708, 23.418], [5.931, 9.209, 24.937], [3.082, 0.498, 20.667], [10.113, 3.751, 14.776], [4.941, 8.98, 13.357], [0.851, 6.084, 14.186], [3.477, 7.008, 14.896], [3.563, 7.87, 18.577], [4.858, 9.141, 16.3], [9.434, 0.684, 14.877], [1.503, 7.761, 14.665], [4.447, 7.24, 13.351], [4.884, 5.348, 12.12], [5.522, 6.585, 17.272], [7.025, 1.542, 17.003], [9.928, 3.588, 19.166], [1.536, 1.575, 14.449], [8.842, 4.294, 17.587], [8.507, 2.535, 16.94], [2.469, 7.91, 12.668], [1.163, 0.294, 18.125], [6.257, 3.192, 12.268], [10.497, 9.423, 17.867], [8.224, 9.131, 18.352], [3.932, 3.71, 17.784], [5.884, 6.629, 14.182], [7.601, 5.122, 16.566], [0.034, 2.03, 15.35], [10.155, 2.439, 21.34], [5.586, 9.839, 14.809], [6.267, 1.101, 15.339], [4.645, 2.334, 15.391], [4.753, 1.901, 20.786], [10.236, 5.251, 21.113], [8.94, 9.49, 15.4], [7.301, 8.966, 14.705], [7.666, 4.629, 19.044], [3.74, 6.908, 16.784], [10.254, 9.092, 21.323], [5.635, 2.962, 16.892]]}, "structure_after_r2SCAN": {"cell_angstrom": [10.5, 10.5, 30.0], "elements": "O O O Si O O Si O O Si Si Si O O Si Si O Si O Si O Si Si Si O O Si O Si O O O Si Si O O Si O O Si O O Si O O O O O O O O O O Si O Si Si O O Si O O O O O O O O Si O O O O Hf Hf O O O O O O O O Hf Hf O O Hf O O O Hf O O O O Hf Hf O O O O Hf O Hf O O O Hf O Hf Hf O O O O O Hf Hf Hf O O O Hf Hf O O Hf O Hf O O O Hf O Hf O O O O Hf O Hf O O O O O O O Ti Ti O O Ti O O Ti O O Ti O O Ti Ti O O Ti O Ti O Ti O O Ti O O Ti O O", "tags": "011011110011110001000010000011011101011110111101000011001110011110001010212112212221211212111111112222111222212212111221122122111222221121122211111111111111111111111111111111111111", "positions_angstrom": [[9.99, 1.163, 5.259], [7.068, 1.346, 10.635], [4.092, 0.874, 14.391], [6.334, 0.602, 7.049], [10.259, 8.435, 9.209], [4.424, 3.787, 14.084], [10.079, 3.51, 11.633], [0.568, 9.338, 11.41], [8.33, 4.993, 7.751], [7.31, 4.896, 9.016], [0.336, 2.053, 9.211], [4.558, 8.716, 9.845], [8.378, 9.589, 10.563], [10.112, 3.282, 9.998], [10.016, 8.405, 7.64], [2.273, 7.023, 6.869], [2.165, 5.665, 5.971], [10.072, 5.417, 13.827], [5.89, 4.426, 8.335], [10.462, 2.546, 6.048], [2.137, 4.033, 8.04], [7.879, 7.685, 5.826], [4.802, 3.774, 12.537], [8.198, 4.75, 6.135], [9.816, 9.944, 7.139], [5.176, 10.099, 6.497], [4.969, 8.501, 6.719], [7.59, 0.715, 6.03], [7.432, 2.72, 11.328], [3.299, 2.595, 16.52], [8.616, 7.689, 7.263], [7.638, 3.823, 10.158], [2.179, 3.103, 11.036], [9.986, 9.648, 10.258], [2.608, 6.528, 8.394], [9.942, 4.997, 12.218], [9.007, 10.452, 5.814], [3.669, 3.022, 11.641], [4.187, 5.173, 9.666], [7.071, 10.389, 10.019], [2.56, 0.207, 12.33], [3.49, 7.952, 6.274], [5.236, 5.964, 10.56], [8.458, 8.144, 16.843], [10.232, 0.624, 9.653], [0.658, 2.067, 16.921], [8.546, 9.016, 5.062], [1.0, 2.881, 12.113], [6.987, 0.029, 8.414], [0.841, 7.789, 6.918], [8.214, 6.169, 5.292], [1.482, 3.083, 5.687], [4.745, 7.463, 10.9], [2.558, 0.494, 13.939], [6.249, 7.796, 5.981], [5.566, 3.624, 6.936], [2.668, 5.113, 9.158], [8.791, 6.336, 14.151], [1.89, 2.086, 9.776], [2.477, 4.132, 6.455], [10.492, 2.224, 7.631], [8.817, 2.618, 12.148], [5.66, 9.731, 10.407], [3.043, 9.207, 10.178], [6.722, 6.142, 9.903], [5.664, 2.043, 7.249], [4.088, 3.887, 6.308], [4.992, 8.235, 8.308], [2.198, 9.279, 11.63], [6.736, 4.058, 5.888], [1.919, 4.654, 10.502], [9.41, 3.754, 5.705], [3.349, 0.85, 22.743], [6.294, 0.941, 20.409], [1.936, 6.107, 23.228], [10.119, 5.86, 17.14], [2.313, 9.523, 21.116], [8.557, 2.608, 24.708], [8.559, 9.604, 24.709], [4.625, 10.214, 20.24], [0.821, 0.857, 22.943], [6.072, 4.358, 22.943], [0.499, 9.608, 24.755], [9.864, 7.753, 20.908], [9.853, 0.856, 24.335], [2.158, 5.797, 21.071], [2.901, 0.37, 18.387], [1.937, 9.607, 23.228], [7.226, 6.019, 21.042], [8.558, 6.108, 24.71], [8.321, 0.601, 19.322], [0.066, 7.707, 17.537], [7.353, 2.602, 21.063], [2.077, 9.696, 14.728], [5.163, 4.531, 19.043], [2.638, 4.01, 19.082], [2.883, 7.665, 20.411], [8.438, 4.362, 20.581], [8.6, 7.851, 22.75], [3.307, 9.604, 24.701], [8.601, 0.852, 22.752], [0.498, 2.608, 24.756], [7.41, 6.904, 15.422], [5.948, 0.93, 18.344], [6.132, 6.409, 19.245], [6.073, 0.859, 22.942], [3.347, 4.354, 22.745], [0.819, 4.357, 22.94], [4.6, 7.857, 24.33], [1.018, 7.629, 19.496], [7.189, 9.608, 23.236], [1.935, 2.608, 23.228], [8.985, 8.03, 19.191], [5.746, 2.607, 24.756], [0.842, 1.076, 19.729], [7.867, 10.52, 16.865], [3.434, 5.353, 16.818], [4.6, 0.856, 24.328], [9.853, 4.356, 24.334], [0.829, 4.175, 20.341], [2.19, 2.794, 21.177], [0.822, 7.856, 22.942], [6.074, 7.858, 22.945], [3.908, 4.277, 20.68], [4.6, 4.356, 24.329], [5.747, 6.106, 24.757], [10.358, 8.432, 15.299], [4.655, 9.79, 18.238], [6.385, 8.62, 18.8], [7.187, 2.608, 23.235], [3.305, 2.605, 24.698], [3.307, 6.108, 24.7], [0.5, 6.106, 24.754], [9.852, 7.856, 24.334], [1.903, 7.626, 16.618], [9.538, 0.918, 20.869], [3.349, 7.852, 22.743], [4.553, 6.39, 20.54], [7.214, 9.89, 21.207], [8.598, 4.355, 22.752], [7.188, 6.108, 23.237], [5.747, 9.609, 24.756], [2.938, 0.888, 20.538], [10.15, 3.981, 14.653], [5.027, 9.2, 13.296], [0.914, 6.289, 14.069], [3.556, 7.281, 14.834], [3.712, 7.986, 18.538], [4.929, 9.363, 16.248], [9.579, 0.799, 14.857], [1.607, 7.874, 14.739], [4.514, 7.496, 13.247], [5.028, 5.328, 12.045], [5.668, 6.79, 17.094], [7.032, 1.775, 16.925], [9.864, 3.961, 19.018], [1.644, 1.768, 14.341], [8.828, 4.593, 17.395], [8.492, 2.744, 16.925], [2.574, 8.034, 12.589], [1.066, 0.679, 17.975], [6.224, 3.065, 12.32], [10.429, 9.848, 17.551], [7.983, 9.4, 18.408], [3.945, 3.902, 17.681], [5.94, 6.832, 14.053], [7.623, 5.152, 16.197], [0.125, 2.258, 15.189], [10.01, 2.881, 21.212], [5.724, 10.036, 14.774], [6.304, 1.322, 15.227], [4.634, 2.466, 15.335], [4.585, 2.289, 20.599], [10.016, 5.684, 20.957], [9.013, 9.699, 15.541], [7.419, 9.179, 14.654], [7.683, 5.145, 18.79], [3.895, 7.08, 16.681], [10.168, 9.623, 21.303], [5.652, 3.156, 16.792]]}, "run_times": ["melt and quench of 2 cells with the learned potential PET-MAD, 64 runs (180 atoms): 2,387 to 5,662 s each on 4 vCPUs (AMD EPYC, Intel Xeon).", "r²SCAN relaxation, 128 runs (180 atoms): 97 to 650 s each on 16 vCPUs (AMD EPYC, Intel Xeon).", "HSE06 single point, 4 runs (180 atoms): 464 to 600 s each on 16 vCPUs (AMD EPYC)."]}